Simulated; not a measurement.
{"formula": "Ti4ZnInO2", "space_group": "P-6m2", "property": "optical response and colour of a metal", "method": {"name": "r²SCAN", "program": "dft", "known_error": "In our tests on 21 metals, its reflectance near 633 nm missed the measured one by 4 percentage points in the median, but by 19 to 28 in copper, TiN and AuAl₂, and in an earlier test by 38 in VN."}, "notes": ["The spectrum is that of independent particles, without local fields or spin–orbit coupling. The free electrons' damping isn't calculated, but taken as 0.1 eV. The transitions between bands are smeared by 0.1 eV, and their lifetimes, which would smooth peaks and dips, are left out.", "A reflectance is a flat surface's at normal incidence, and the colour is that of its mirror reflection in daylight. They and ε are means over polarisations. The film is free-standing and has that mean ε, and the sunlight is AM1.5G. The sphere is far smaller than the wavelength, and a value for a range is a mean over photon energy.", "The lowest plasmon is taken as the first energy at which ε₁ rises through zero with an ε₂ under 2, or under 5 if that zero is sharp. The strongest peak of energy loss can lie far higher. Over 8 eV ε₁ often grazes zero, so the plasmon can be many eV wide, and another zero could have counted. Its energy hasn't been tested against measurement."], "values": {"unscreened_plasma_energy_of_free_electrons_eV": 2.8, "least_unscreened_plasma_energy_over_polarisations_eV": 2.7, "polarisation_of_plasmon_and_onset": "none, as they are those of the mean ε", "lowest_plasmon_eV": 14.3, "interband_onset_eV": null, "reflectance_percent": {"450 nm": 52, "550 nm": 58, "633 nm": 57, "650 nm": 57}, "permittivity_at_633_nm": {"ε1": -1.5, "ε2": 22}, "interband_ε2": {"0.5 eV": 66, "0.75 eV": 51, "1 eV": 35, "1.25 eV": 32, "1.5 eV": 31, "2 eV": 22, "3 eV": 11, "5 eV": 10}, "plasmonic_quality_−ε1/ε2_at_633_nm": 0.07, "colour_CIELAB": {"L*": 80, "a*": -1, "b*": 4, "C*": 4}, "sunlight_absorbed_by_an_opaque_piece_percent": 41, "daylight_through_a_10_nm_film_percent": 23, "width_of_hyperbolic_range_eV": 0.0, "absorption_of_a_small_sphere_in_water_um2_per_um3": {"400 to 700 nm": 18, "700 to 1350 nm": 4.7}, "mean_interband_ε2_from_800_to_2500_nm": 42}, "structure": {"cell": {"a": 3.016, "c": 13.775}, "sites": [["Ti", "2g", 0, 0, 0.3278], ["Ti", "2h", "1/3", "2/3", 0.1556], ["Zn", "1a", 0, 0, 0], ["In", "1d", "1/3", "2/3", 0.5], ["O", "2i", "2/3", "1/3", 0.2396]], "relaxed_in": "r²SCAN", "starting_structure": "a calculated one from the Open Quantum Materials Database"}, "ground_state": {"method": "r²SCAN", "program": "dft", "energy_above_hull_meV_per_atom": 133, "magnetic_order": "none"}, "notes_on_the_results": {"notes": ["The free electrons' plasma energy is 2.80 eV (2.8 across c and 2.7 along c). The mean ε₁ first rises through zero at 0.41 eV, but with an ε₂ of 69 that is too damped to count as a plasmon. The lowest zero that is sharp, or has little loss, is the plasmon at 14.30 eV.", "Up to 8 eV, the mean ε₂ of the transitions between bands has a local peak of 13 at 4.6 eV. It is already over 1 at 0.3 eV, the lowest energy that is looked at, so no onset is given. A clear window, in which it stays under 1 just above the plasmon, is looked for only where the plasmon lies under 5 eV.", "At 633 nm, depending on the polarisation, it reflects 58% across c and 54% along c, a contrast of 3 points by the unrounded values.", "Between 0.5 and 5 eV, a small sphere of it in water absorbs with its most prominent peak at 3.61 eV, where its cross-section for each volume is 42 μm² per μm³ and ε is −0.90 + 5.6i for the polarisation that absorbs most. By 5 eV that cross-section has risen further, to 52. The sphere's plasmon needs ε₁ near −3.5 and a small ε₂.", "From 3.33 eV to 3.69 eV, ε₁ is negative for one polarisation and positive for another, and that is the widest of several such stretches. But to count as hyperbolic it has to be larger in size than ε₂ in both, and no such range is 0.05 eV wide. Within that stretch it comes nearest at 3.44 eV, where ε is 0.40 + 9.8i across c and −2.0 + 6.9i along c."]}, "run_times": {"this_property": ["r²SCAN single point with independent-particle optics (8 atoms, 784 k-points, 99 bands, k·p interpolation between the k-points): 3.2 min on 4 vCPUs (Intel Xeon)."]}}